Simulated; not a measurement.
{"material": "amorphous SiO₂/largely crystalline HfO₂ with an oxide layer of 75% Na and 25% Ga", "family": "dipole layers between amorphous silica and largely crystalline hafnia", "design": {"dopant": "Ga", "codopant": "Na", "share": 75}, "added_cations_1e14_per_cm2": {"Ga": 1.81, "Na": 5.44}, "method": "Learned potentials made this structure. NEP89 quenched the two films, and PET-MAD relaxed them, and then, with every mass set to 25 u, melted the middle of the stack at 5000 K, held it at 3200 K for 4.5 ps, cooled it to 1400 K in 9 ps and then to 100 K, and relaxed it. r²SCAN at 500 eV (PAW, Γ point, dipole correction) then relaxed it for up to 12 steps, towards 0.12 eV/Å. Atoms tagged 0 stayed where the potentials put them, and those tagged 2 moved as one body. The undoped stacks' and crystalline oxides' values were calculated beforehand in the DFT code, with the same PAW files. A threshold shift is the vacuum step of a blank, which is the same stack with a layer of HfO₂, less this stack's.", "check_against_measurements": "This method missed its check: for six elements, differences between mean shifts were 0.32 V off, where 0.25 was allowed and predicting no change gives 0.44. That supports a large change's direction, and not its size. The other quantities are unchecked. No measured shift was compared for Ga. No measured shift was compared for Na.", "limits": "There is no silicon channel, gate metal or fixed charge, and the layer was put at the interface by hand. The potentials have no explicit long-range electrostatics. PET-MAD's energies favour large dipoles more than r²SCAN's do, so it probably exaggerates differences between layers. The slab's free faces can set its gap. The melt's height is fixed by an assumed volume for each oxide, which the added thickness mostly repeats.", "note": "This is one small glass. Its step scatters from glass to glass by 0.6 to 1.2 V, depending on the layer, so only the mean of many is a prediction. A state's shares are as the DFT code divides it among the atoms, and another division would give other shares.", "zero_of_the_shifts": "The blank only adds HfO₂ to HfO₂, which should shift nothing, yet its vacuum step lies 0.26 ± 0.05 V from that of the stack with no layer, for an unknown cause. So the zero of these shifts is unsure by about that much, and those from the blank were mostly more negative than the measured ones.", "threshold_shift_of_all_cells_V": {"mean": -1.174, "standard_error": 0.081, "cells": 125, "mean_from_the_stack_with_no_layer": -0.91}, "r2SCAN": {"vacuum_step_hafnia_less_silica_eV": 0.268, "slab_gap_eV": 3.716, "highest_filled_state_shares": {"Si": 0.01, "O": 0.94, "Hf": 0.04, "Na": 0.01, "Ga": 0.0}, "lowest_empty_state_shares": {"Si": 0.21, "O": 0.68, "Hf": 0.02, "Na": 0.09, "Ga": 0.01}, "threshold_shift_V": -2.41, "largest_force_left_eV_per_angstrom": 0.1, "dopants": {"Ga": {"effective_coordination_number": 3.91, "oxygen_bond_angstrom": 1.852, "share_of_its_oxygens_on_Si": 0.25, "share_of_its_oxygens_on_Hf": 0.88}, "Na": {"effective_coordination_number": 4.73, "oxygen_bond_angstrom": 2.43, "share_of_its_oxygens_on_Si": 0.79, "share_of_its_oxygens_on_Hf": 0.46}}, "Si_O_Si_bridges": 40, "oxygens_on_one_Si": 16, "O_O_bonds": 0}, "structure_from_the_learned_potentials": {"cell_angstrom": [10.5, 10.5, 28.0], "elements": "Si Si O O O Si O Si Si O O Si O O Si O O O O O O Si O O Si Si Si Si O O O Si O O O O Si O Si O O O O O Si O O O Si O O Si O Si O O Si O O O Si O Si O O O O O Si O Si O Hf O Hf O O O O O O O O O Hf Hf Hf Hf O O O O O O O Hf Hf Hf O O O O O Hf Hf O O O O Hf O Hf O O O Hf O Hf Hf O Hf O O Hf O O O O Hf Hf Hf O Hf O O O O O Hf O Hf O O O O O O Na Na Ga O Na O Na Na Na O Ga", "tags": "11010011101110000100101101000010011000100000001101111100010111110011101111111111112121212122211211222122222122221212212212121221212111212111122211111111111111", "positions_angstrom": [[10.446, 7.378, 12.433], [5.772, 7.539, 9.556], [6.332, 1.3, 5.207], [5.032, 5.168, 12.896], [5.314, 8.679, 8.414], [4.929, 1.329, 6.06], [4.234, 1.83, 12.1], [8.336, 3.938, 10.559], [3.586, 0.703, 11.229], [9.841, 3.925, 6.934], [8.26, 2.36, 10.985], [9.551, 1.446, 14.876], [0.768, 5.97, 12.16], [1.359, 10.039, 5.453], [8.41, 9.022, 7.401], [3.289, 8.158, 5.634], [5.456, 6.79, 6.43], [9.763, 4.7, 10.638], [3.045, 9.826, 7.646], [9.927, 9.384, 6.972], [4.471, 6.609, 10.008], [8.284, 3.799, 7.395], [3.38, 0.142, 15.685], [7.623, 8.532, 13.173], [10.483, 0.13, 6.098], [2.338, 8.859, 13.138], [7.74, 1.018, 5.981], [6.879, 6.454, 7.124], [4.402, 2.863, 6.14], [0.426, 1.409, 6.969], [2.352, 1.242, 10.248], [3.821, 6.833, 6.413], [3.861, 0.31, 5.37], [7.15, 4.621, 11.389], [7.563, 5.471, 13.81], [8.003, 7.577, 6.796], [0.567, 2.962, 7.36], [3.082, 6.84, 7.891], [1.05, 2.16, 10.344], [7.867, 2.301, 6.968], [8.279, 9.181, 8.993], [9.19, 0.723, 5.227], [6.716, 6.516, 8.744], [3.444, 5.372, 5.786], [4.472, 10.071, 8.42], [1.948, 3.514, 6.786], [5.815, 10.141, 15.431], [6.686, 2.389, 16.612], [2.856, 9.693, 6.016], [9.276, 7.767, 11.316], [4.489, 0.021, 9.986], [3.378, 5.805, 9.094], [6.512, 8.181, 10.856], [9.027, 1.134, 11.722], [8.104, 3.951, 8.987], [0.556, 2.949, 8.978], [3.469, 4.04, 6.736], [3.168, 9.972, 12.244], [7.447, 10.14, 6.763], [8.683, 0.138, 15.516], [6.539, 4.548, 12.909], [9.271, 1.359, 13.259], [0.834, 4.922, 10.953], [1.34, 3.412, 11.385], [3.98, 4.497, 8.241], [5.157, 0.792, 7.594], [1.994, 5.443, 9.896], [8.201, 10.282, 11.362], [4.548, 9.845, 16.451], [7.414, 4.981, 6.7], [7.91, 8.657, 11.615], [6.616, 3.191, 13.781], [7.738, 6.546, 18.472], [2.827, 5.154, 15.108], [7.49, 2.555, 18.525], [5.56, 4.983, 15.732], [0.791, 3.483, 17.154], [9.0, 2.819, 15.461], [9.63, 5.838, 18.694], [1.572, 9.215, 14.502], [6.062, 7.68, 19.028], [9.302, 8.343, 19.122], [2.381, 9.784, 22.785], [4.108, 8.299, 16.743], [2.378, 3.1, 21.259], [2.735, 4.396, 16.928], [5.878, 8.349, 21.265], [4.514, 6.205, 14.549], [4.129, 6.945, 20.779], [1.201, 6.011, 17.221], [9.38, 9.78, 22.79], [7.628, 9.467, 20.972], [2.378, 1.724, 22.732], [7.678, 0.469, 18.05], [8.854, 5.54, 15.96], [4.131, 0.434, 22.356], [7.958, 7.234, 14.77], [0.724, 2.042, 18.623], [2.379, 6.974, 22.734], [0.629, 9.467, 20.969], [0.632, 6.946, 20.778], [3.38, 7.67, 13.493], [0.629, 4.217, 20.966], [5.879, 3.1, 21.259], [7.63, 0.433, 22.358], [2.376, 4.532, 22.786], [7.627, 6.947, 20.778], [0.425, 8.68, 17.023], [4.128, 1.696, 20.775], [7.629, 5.684, 22.358], [0.631, 1.695, 20.774], [9.379, 3.1, 21.259], [0.625, 1.228, 15.091], [5.88, 4.528, 22.788], [5.689, 2.792, 19.204], [4.128, 5.684, 22.36], [7.63, 1.696, 20.775], [9.059, 9.581, 17.528], [0.63, 5.683, 22.357], [9.379, 6.97, 22.732], [1.474, 10.36, 16.221], [4.129, 4.218, 20.971], [9.887, 7.326, 13.917], [9.379, 8.35, 21.263], [2.381, 8.105, 19.149], [4.132, 9.47, 20.968], [9.379, 1.72, 22.728], [2.445, 3.047, 19.168], [2.38, 8.35, 21.262], [3.982, 1.728, 18.507], [0.63, 0.434, 22.355], [2.23, 0.688, 18.078], [4.166, 7.354, 18.54], [6.0, 7.459, 14.83], [5.878, 9.778, 22.793], [10.331, 0.607, 17.566], [9.38, 4.53, 22.786], [3.798, 2.752, 16.843], [7.321, 4.106, 15.604], [8.017, 7.887, 16.83], [0.606, 7.333, 18.587], [5.88, 1.718, 22.726], [7.63, 4.218, 20.969], [5.876, 6.969, 22.734], [4.933, 0.064, 17.855], [7.392, 4.617, 17.92], [10.432, 1.09, 10.865], [7.118, 0.64, 9.357], [4.806, 1.758, 14.424], [7.034, 0.649, 16.271], [1.105, 8.478, 12.086], [3.199, 3.711, 12.835], [9.395, 2.89, 19.131], [5.394, 9.048, 13.358], [1.242, 7.031, 15.224], [10.427, 9.294, 9.87], [3.849, 5.558, 18.058], [10.118, 4.897, 17.123]]}, "structure_after_r2SCAN": {"cell_angstrom": [10.5, 10.5, 28.0], "elements": "Si Si O O O Si O Si Si O O Si O O Si O O O O O O Si O O Si Si Si Si O O O Si O O O O Si O Si O O O O O Si O O O Si O O Si O Si O O Si O O O Si O Si O O O O O Si O Si O Hf O Hf O O O O O O O O O Hf Hf Hf Hf O O O O O O O Hf Hf Hf O O O O O Hf Hf O O O O Hf O Hf O O O Hf O Hf Hf O Hf O O Hf O O O O Hf Hf Hf O Hf O O O O O Hf O Hf O O O O O O Na Na Ga O Na O Na Na Na O Ga", "tags": "11010011101110000100101101000010011000100000001101111100010111110011101111111111112121212122211211222122222122221212212212121221212111212111122211111111111111", "positions_angstrom": [[10.53, 7.504, 12.356], [5.788, 7.549, 9.56], [6.332, 1.3, 5.207], [5.107, 5.394, 12.82], [5.314, 8.679, 8.414], [4.929, 1.329, 6.06], [4.361, 2.007, 11.984], [8.378, 4.013, 10.544], [3.671, 0.87, 11.166], [9.841, 3.925, 6.934], [8.37, 2.445, 10.973], [9.641, 1.608, 14.787], [0.814, 6.068, 12.117], [1.359, 10.039, 5.453], [8.41, 9.022, 7.401], [3.289, 8.158, 5.634], [5.456, 6.79, 6.43], [9.789, 4.806, 10.582], [3.045, 9.826, 7.646], [9.927, 9.384, 6.972], [4.484, 6.625, 10.004], [8.284, 3.799, 7.395], [3.469, 0.332, 15.548], [7.741, 8.7, 13.071], [10.483, 0.13, 6.098], [2.399, 9.043, 13.049], [7.74, 1.018, 5.981], [6.879, 6.454, 7.124], [4.402, 2.863, 6.14], [0.426, 1.409, 6.969], [2.46, 1.41, 10.159], [3.821, 6.833, 6.413], [3.861, 0.31, 5.37], [7.176, 4.709, 11.321], [7.654, 5.658, 13.691], [8.003, 7.577, 6.796], [0.567, 2.962, 7.36], [3.082, 6.84, 7.891], [1.106, 2.224, 10.338], [7.867, 2.301, 6.968], [8.279, 9.181, 8.993], [9.19, 0.723, 5.227], [6.716, 6.516, 8.744], [3.444, 5.372, 5.786], [4.472, 10.071, 8.42], [1.948, 3.514, 6.786], [5.916, 10.365, 15.321], [6.749, 2.597, 16.508], [2.856, 9.693, 6.016], [9.359, 7.849, 11.224], [4.533, 0.065, 9.965], [3.4, 5.811, 9.094], [6.56, 8.219, 10.822], [9.115, 1.19, 11.662], [8.104, 3.951, 8.987], [0.556, 2.949, 8.978], [3.469, 4.04, 6.736], [3.175, 10.197, 12.183], [7.447, 10.14, 6.763], [8.78, 0.304, 15.426], [6.592, 4.731, 12.851], [9.357, 1.435, 13.186], [0.848, 4.985, 10.946], [1.326, 3.472, 11.396], [3.98, 4.497, 8.241], [5.157, 0.792, 7.594], [2.013, 5.453, 9.874], [8.264, 10.374, 11.249], [4.643, 10.054, 16.323], [7.414, 4.981, 6.7], [7.988, 8.741, 11.507], [6.639, 3.385, 13.73], [7.827, 6.77, 18.366], [2.928, 5.393, 15.024], [7.594, 2.766, 18.414], [5.676, 5.233, 15.637], [0.87, 3.704, 16.994], [9.058, 2.979, 15.335], [9.714, 6.084, 18.576], [1.616, 9.413, 14.393], [6.156, 7.926, 18.872], [9.403, 8.583, 18.99], [2.482, 10.06, 22.631], [4.205, 8.504, 16.596], [2.48, 3.375, 21.105], [2.819, 4.623, 16.838], [5.979, 8.624, 21.111], [4.616, 6.447, 14.47], [4.23, 7.221, 20.625], [1.298, 6.224, 17.133], [9.482, 10.056, 22.635], [7.73, 9.743, 20.818], [2.479, 1.999, 22.578], [7.777, 0.687, 17.935], [8.963, 5.724, 15.825], [4.232, 0.71, 22.202], [8.052, 7.415, 14.674], [0.82, 2.279, 18.476], [2.48, 7.25, 22.58], [0.73, 9.743, 20.815], [0.733, 7.222, 20.624], [3.478, 7.898, 13.4], [0.73, 4.493, 20.812], [5.98, 3.376, 21.105], [7.731, 0.709, 22.204], [2.478, 4.808, 22.632], [7.729, 7.223, 20.624], [0.509, 8.894, 16.889], [4.229, 1.972, 20.621], [7.731, 5.959, 22.204], [0.733, 1.971, 20.619], [9.481, 3.375, 21.105], [0.721, 1.436, 14.997], [5.982, 4.804, 22.634], [5.789, 3.049, 19.054], [4.23, 5.959, 22.206], [7.732, 1.971, 20.62], [9.146, 9.792, 17.397], [0.731, 5.959, 22.203], [9.481, 7.246, 22.578], [1.567, 10.565, 16.116], [4.231, 4.494, 20.817], [9.989, 7.511, 13.84], [9.481, 8.625, 21.109], [2.478, 8.367, 18.994], [4.234, 9.746, 20.814], [9.48, 1.995, 22.574], [2.547, 3.32, 18.993], [2.482, 8.626, 21.108], [4.096, 1.984, 18.358], [0.731, 0.71, 22.201], [2.337, 0.951, 17.931], [4.259, 7.588, 18.414], [6.106, 7.696, 14.703], [5.98, 10.053, 22.639], [10.427, 0.812, 17.467], [9.481, 4.806, 22.632], [3.891, 2.982, 16.674], [7.41, 4.308, 15.524], [8.12, 8.08, 16.718], [0.707, 7.571, 18.462], [5.982, 1.994, 22.572], [7.731, 4.494, 20.815], [5.978, 7.245, 22.58], [5.01, 0.293, 17.724], [7.51, 4.827, 17.783], [10.537, 1.1, 10.838], [7.082, 0.665, 9.38], [4.792, 2.1, 14.533], [7.13, 0.868, 16.163], [1.2, 8.582, 11.98], [3.336, 3.922, 12.703], [9.501, 3.148, 18.979], [5.508, 9.331, 13.288], [1.35, 7.234, 15.136], [10.491, 9.36, 9.79], [3.953, 5.794, 17.946], [10.2, 5.119, 17.031]]}, "run_times": ["melt and quench of 2 cells with the learned potential PET-MAD, 64 runs (158 atoms): 2,685 to 6,241 s each on 4 vCPUs (AMD EPYC, Intel Xeon).", "r²SCAN relaxation, 125 runs (158 atoms): 138 to 780 s each on 16 vCPUs (AMD EPYC, Intel Xeon).", "HSE06 single point, 4 runs (158 atoms): 514 to 1,085 s each on 16 vCPUs (AMD EPYC, Intel Xeon)."]}